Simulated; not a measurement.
{"formula": "Zr5Si3B", "space_group": "P6_3/mcm", "property": "relaxed structure and formation energy", "method": {"name": "r²SCAN", "program": "dft", "known_error": "On alloys and other crystals with few anions or none in our tests, it missed measured formation enthalpies by 0.05 eV per atom and volumes by 1.5% on average. Its competing phases and elements may have used any of our builds. Put on one zero, their energies agreed within 0.13 meV per atom in nine of ten, but about one magnetic run in fifty ended in another state."}, "notes": ["A learned potential took the relaxation's first steps, and DFT finished it. No distortion of lower symmetry was looked for, except any that an order of spins or orbitals brings, so the crystal may be unstable against one.", "The hull is built from a list of measured and predicted phases of these elements, in the same method. Most of those were relaxed by a learned potential and then loosely by DFT, which in a few left the potential's cell as it was.", "In our tests the cohesive energies of 22 transition metals missed by 0.4 eV per atom on average, and a compound carries its elements' errors in proportion.", "The states at the Fermi level are averaged over about 0.1 eV.", "A label such as Zr1 counts that element's sites, in the structure's order.", "Our list of phases has no other structure of this formula, so none was compared."], "values": {"formation_energy_eV_per_atom": -0.872, "energy_above_hull_meV_per_atom": 79, "cohesive_energy_eV_per_atom": 6.28, "band_gap_eV": 0.0, "states_at_fermi_level_per_eV_per_atom": 0.61, "unenhanced_sommerfeld_coefficient_mJ_per_K2_per_mol_of_atoms": 1.44, "density_g_per_cm3": 5.8, "volume_Å3_per_atom": 17.54, "magnetic_order": "none", "dimensions_of_bonding": 3, "is_polar": false, "nearest_neighbours_Å": {"Zr–B": 2.42, "Zr–Si": 2.79, "Zr–Zr": 2.81}, "neighbours": {"Zr1": "8 Zr (2 at 2.81 and 6 at 3.41 Å) and 6 Si at 2.84 Å", "Zr2": "2 B at 2.42 Å (71° apart), 5 Si (2 at 2.79, 1 at 2.90 and 2 at 3.06 Å) and 10 Zr (6 at 3.41 and 4 at 3.43 Å)", "Si": "9 Zr at 2.79 to 3.06 Å", "B": "6 Zr at 2.42 Å [BZr₆ octahedron]"}, "shortest_distances_of_other_pairs_Å": {"Si–Si": 3.27}, "lowest_mixture_of_other_formulas": [{"formula": "Zr3Si2", "space_group": "P4/mbm", "share_of_atoms": 0.833, "formation_energy_eV_per_atom": -0.928, "structure_is_from": "the Materials Project"}, {"formula": "ZrB2", "space_group": "P6/mmm", "share_of_atoms": 0.167, "formation_energy_eV_per_atom": -1.063, "structure_is_from": "the Materials Project"}], "energy_above_that_mixture_meV_per_atom": 79}, "structure": {"cell": {"a": 8.059, "c": 5.614}, "sites": [["Zr", "4d", "1/3", "2/3", 0], ["Zr", "6g", 0.2442, 0, 0.25], ["Si", "6g", 0.6037, 0, 0.25], ["B", "2b", 0, 0, 0]], "relaxed_in": "r²SCAN", "before_relaxation": {"source": "a guess, made by putting other elements into another crystal's structure, and relaxing or resizing it with learned potentials", "space_group": "P6_3/mcm", "cell": {"a": 8.056, "c": 5.599}, "sites": [["Zr", "4d", "1/3", "2/3", 0], ["Zr", "6g", 0.2442, 0, 0.25], ["Si", "6g", 0.6022, 0, 0.25], ["B", "2b", 0, 0, 0]]}}, "notes_on_the_results": {"notes": ["The formation energy is relative to ω-Zr (lower in r²SCAN than its usual form), diamond Si and α-rhombohedral B.", "The relaxed crystal is itself among the listed phases, one built by analogy with a form of Zr₅Sn₃B.", "No lower state came from starting with parallel or opposed spins. The first, coarse run had moments, which died in the relaxation."]}, "run_times": {"relaxation_and_ground_state": ["The learned potential PET-MAD, first guess at the structure, which DFT may not use (18 atoms): 9 s on 4 vCPUs (AMD EPYC).", "r²SCAN single point, 5 runs (18 atoms): from 11 s (36 k-points, spin-polarised) to 18 s (252 k-points, light settings) on 4 vCPUs (Intel Xeon), summing to 78 s.", "r²SCAN single point, 8 runs (spin-polarised, light settings): from 5 s (18 atoms, 175 k-points) to 61 s (36 atoms, 126 k-points) on 16 vCPUs, summing to 2.8 min.", "r²SCAN relaxation, 3 runs (18 atoms): from 7 s (324 k-points, 3 steps) to 22 s (175 k-points, spin-polarised, 7 steps) on 16 vCPUs, summing to 40 s.", "r²SCAN single point with band energies (18 atoms, 175 k-points, bands at 78 k-points): 7 s on 16 vCPUs (AMD EPYC).", "Together these used 63 vCPU-minutes."]}}